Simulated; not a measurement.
{"formula": "C14H10IN", "space_group": "Cc", "property": "orbital make-up of the electronic states", "method": {"name": "r²SCAN+rVV10, with Löwdin's projections of the states", "program": "our DFT code", "known_error": "In our tests on 61 crystals, our DFT code and VASP agreed within 0.05 eV on a centre and 1 point on a share nine times in ten, but another choice of orbitals often changes a share by 10 to 60% of itself, and typically moves a centre by 0.1 eV, or by 0.3 for an early metal's d and 0.7 for a metal's p."}, "notes": ["Our DFT code projects the states on free atoms' orbitals, made orthogonal by Löwdin's method, and our own script averages over energy, so counts and shares are approximate.", "A shell's centre is the mean energy of the middle 80% of its filled states, over all its element's atoms, and its marks are the means around their 10% and 90% points. Its count includes its share of the bonds, so a formally empty shell has one too.", "Energies are from the valence-band top, and states are counted down to −12 eV. A shell may have gaps between its marks, so its centre is a mean and needn't be a level. Weight in a distant band can pull a mark far out, and the centre too.", "The shares of the highest filled and the lowest empty state are means over any states that are degenerate with them. Those within 0.3 eV can differ, since a flatter band nearby can outweigh that state.", "The rest of the states lies in shells that aren't named, such as most elements' outer s, or in no orbital, as between the atoms.", "These states are calculated without spin–orbit coupling, which would split I 5p.", "The remaining notes are on the crystal's structure and ground state.", "In a crystal of molecules, the gap in r²SCAN+rVV10 was typically 35 to 45% narrower than by G₀W₀ in our tests."], "caution": "Some of these results are doubtful; see the notes after them.", "structure": {"cell": {"a": 6.982, "b": 20.277, "c": 8.184, "beta": 100.35}, "sites": [["C", "4a", 0, 0.0315, 0], ["C", "4a", 0.024, 0.1441, 0.6544], ["C", "4a", 0.0181, 0.1678, 0.4938], ["C", "4a", 0.0859, 0.0634, 0.1466], ["C", "4a", 0.1903, 0.419, 0.5254], ["C", "4a", 0.2697, 0.1009, 0.3815], ["C", "4a", 0.2766, 0.0624, 0.2449], ["C", "4a", 0.2713, 0.386, 0.67], ["C", "4a", 0.3031, 0.4598, 0.4415], ["C", "4a", 0.3716, 0.2314, 0.0637], ["C", "4a", 0.3784, 0.2545, 0.2245], ["C", "4a", 0.4422, 0.2701, 0.9475], ["C", "4a", 0.4549, 0.3165, 0.27], ["C", "4a", 0.4692, 0.3955, 0.7292], ["H", "4a", 0.0363, 0.413, 0.4763], ["H", "4a", 0.078, 0.0948, 0.6868], ["H", "4a", 0.0874, 0.0006, 0.9343], ["H", "4a", 0.1837, 0.3547, 0.7347], ["H", "4a", 0.2357, 0.4848, 0.3286], ["H", "4a", 0.3115, 0.1831, 0.0286], ["H", "4a", 0.3227, 0.2245, 0.3148], ["H", "4a", 0.4029, 0.0363, 0.22], ["H", "4a", 0.4379, 0.2527, 0.8216], ["H", "4a", 0.4573, 0.3348, 0.3947], ["N", "4a", 0.0851, 0.1275, 0.3736], ["I", "4a", 0.4984, 0.1209, 0.5728]], "relaxed_in": "r²SCAN+rVV10", "starting_structure": "a measured one from the Crystallography Open Database"}, "values": {"filled_shells": {"C 2p": {"electrons_per_atom": 2.8, "centre_eV": -4.86, "lower_mark_eV": -9.5, "upper_mark_eV": -1.1}, "H 1s": {"electrons_per_atom": 0.7, "centre_eV": -6.04, "lower_mark_eV": -10.0, "upper_mark_eV": -3.4}, "N 2p": {"electrons_per_atom": 3.3, "centre_eV": -6.31, "lower_mark_eV": -10.9, "upper_mark_eV": -0.9}, "I 5p": {"electrons_per_atom": 4.9, "centre_eV": -2.19, "lower_mark_eV": -5.1, "upper_mark_eV": -0.7}}, "shares_within_0.3_eV_of_the_valence_band_top_percent": {"C 2p": 78, "I 5p": 11, "N 2p": 9, "the rest": 1}, "shares_within_0.3_eV_of_the_conduction_band_bottom_percent": {"C 2p": 72, "I 5p": 11, "N 2p": 1, "H 1s": 1, "the rest": 15}, "shares_of_the_highest_filled_state_percent": {"C 2p": 78, "I 5p": 13, "N 2p": 7, "the rest": 1}, "shares_of_the_lowest_empty_state_percent": {"C 2p": 64, "I 5p": 16, "H 1s": 1, "N 2p": 1, "the rest": 18}}, "ground_state": {"method": "r²SCAN+rVV10", "program": "our DFT code", "energy_above_hull_meV_per_atom": 243, "magnetic_order": "none"}, "notes_on_the_results": {"notes": ["What a shell has below the lowest energy that is counted, as in the 2s bands of N, O and F, is left out, so its count can be short. That limit may run through a band here, so the marks and centres of N 2p may depend on it."]}, "run_times": {"this_property": ["Our DFT code, r²SCAN+rVV10 single point with density of states (52 atoms, 48 k-points, 567-point k-mesh for the density of states): 3.9 min on 16 vCPUs (AMD EPYC)."]}}